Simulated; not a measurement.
{"formula": "LuAg2", "space_group": "I4/mmm", "property": "relaxed structure and ground state", "method": {"name": "MS2", "program": "VASP 6.6.1", "in_general": "The crystal is relaxed with density functional theory in VASP, a plane-wave PAW code, using MS2, a meta-GGA functional, with spin. DFT starts from a learned potential's guess (PET-MAD or PET-OMat) where that lies near the starting structure, and from the starting structure too where the guess goes far. A few collinear magnetic orders are tried wherever a moment survives, and the relaxation keeps the starting symmetry unless such an order lowers it. All this is at 0 K, for perfectly ordered crystals, without zero-point energy, spin–orbit coupling, a Hubbard U or long-range dispersion forces. VASP gives the energies, forces and stresses, and our own optimiser moves the atoms and the cell, with the stress corrected for the finite cutoff. In our tests, runs on one structure settled in states up to 0.17 eV per atom apart, and volumes were up to 8% too small."}, "structure": {"cell": {"a": 3.606, "c": 9.079}, "sites": [["Lu", "2a", 0, 0, 0], ["Ag", "4e", 0, 0, 0.3299]], "relaxed_in": "MS2", "starting_structure": "a calculated one from the Materials Project", "before_relaxation": {"space_group": "I4/mmm", "cell": {"a": 3.638, "c": 9.055}, "sites": [["Lu", "2a", 0, 0, 0], ["Ag", "4e", 0, 0, 0.3316]]}}, "values": {"volume_Å3_per_atom": 19.67, "density_g_per_cm3": 10.99, "formation_energy_eV_per_atom": -0.318, "band_gap_eV": 0.0, "magnetic_order": "none"}, "notes_on_the_results": {"notes": ["Relaxed LuAg₂: space group I4/mmm, 3 atoms in the primitive cell, 19.67 Å³ per atom, 10.99 g/cm³", "Neighbours: Lu has 10 Ag (8 at 2.98 and 2 at 3.00 Å) and 4 Lu at 3.61 Å. Ag has 5 Ag (4 at 2.93 and 1 at 3.09 Å) and 5 Lu (4 at 2.98 and 1 at 3.00 Å).", "Formation energy: −0.318 eV per atom, from hcp Lu (space group P6_3/mmc) and fcc Ag (space group Fm-3m).", "Magnetism: no moments. No lower state came from starting with parallel spins.", "Band gap (MS2): none, so it is a metal. The density of states at the Fermi level, averaged over about 0.1 eV, is 0.34 per eV per atom."]}, "run_times": {"this_calculation": ["VASP, MS2 single point, 3 runs (3 atoms, light settings): from 98 s (400 k-points) to 3.2 min (400 k-points, spin-polarised) on 4 vCPUs (AMD EPYC), summing to 6.8 min.", "The learned potential PET-OMat, finite-difference Hessian to precondition DFT's relaxation, 2 runs (3 atoms): 10 to 11 s each on 4 vCPUs (AMD EPYC).", "VASP, MS2 relaxation, 2 runs (3 atoms, 3 steps): 5.0 min (400 k-points) and 6.8 min (1,944 k-points) on 16 vCPUs (AMD EPYC).", "VASP, MS2 single point with band energies (3 atoms, 864 k-points, bands at 184 k-points): 3.2 min on 16 vCPUs (AMD EPYC).", "Together these used 4.5 vCPU-hours."]}}